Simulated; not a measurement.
{"property": "capture of carriers at a defect's level", "host": "fluorite CaF₂", "formula": "CaF2", "space_group": "Fm-3m", "defect": "a vacancy of Ca", "symbol": "v_Ca", "level": "(0/-1)", "series": ["Capture at the levels of v_Ca in fluorite CaF₂", "Capture at the (0/-1) level of v_Ca in fluorite CaF₂, alone and with a neighbouring defect", "Capture at the (0/-1) level of defects on a site of Ca in fluorite CaF₂", "Capture at the (0/-1) level of a vacancy on a cation's site, in several hosts"], "method": "Every value is calculated by DFT, and not measured, in our plane-wave PAW DFT code. Each is under its method's name: the screened hybrid HSE06; DD-r²SCAN, which is r²SCAN with a share of 1/ε∞ = 0.456 of unscreened exact exchange; the middle-range hybrid HISS; or plain r²SCAN, whose gap is too narrow. The cell has 120 sites, on r²SCAN's lattice, with one mean-value k-point and smooth cutoffs centred on 510 eV (HSE06 and HISS) and 570 eV (DD-r²SCAN and r²SCAN). Each charge's start came from a search of many sites, shapes and spins in r²SCAN and HSE06, on an earlier build. HSE06 relaxed those starts. To find two states that a downhill path joins, one charge's structure is then given the other charge and relaxed. Each method relaxed both states at those spins, and followed each along the line through the minima, with closed shells kept unpolarised. Lower electronic states were searched for at both minima's structures, and not at the other points. The points take a looser SCF tolerance than the default, which moved a test's energy by under 0.2 meV. Where the carrier leaves its orbital on the defect, the difference of the two curves is extended as a straight line. Levels have Kumagai and Oba's correction (Phys. Rev. B 89, 195205), and count from that method's own band edges. The ions beyond the cell are added, as a second vibration that a point charge displaces, to the relaxation energies, Huang–Rhys factors, light, barriers and cross-sections. Cross-sections follow Alkauskas, Yan and Van de Walle (Phys. Rev. B 90, 075202), on each method's anharmonic curves. All take HSE06's electron–phonon coupling with the bands within 26 meV of the edge, uncorrected for the cell's charge, and a point charge's Sommerfeld factor at HSE06's harmonic mean mass. That analysis is by our own code. There is no spin–orbit coupling, dispersion term, vibrational entropy or narrowing of the gap by vibrations.", "lab_check": {"result": "This kind missed most of the marks that were set before it was compared with measurements. Only its levels passed. The figures are HSE06's, mostly for Si, Ge and GaN, and no gate oxide or silicon nitride was checked.", "levels": "Passed in HSE06 and DD-r²SCAN, and missed in the other two. 55 of 57 were found, and missed by 0.13 eV on average (10% of the gap), and by up to 0.67. DD-r²SCAN's missed by 0.13, HISS's by 0.18 and r²SCAN's by 0.28. Differences within a host missed by 0.14 eV, which is 90% of their mean size, though those over 0.2 eV had the right sign in 93% of pairs. The only three in oxides (Ga₂O₃ and ZnO) were all about 0.4 eV too shallow (34 to 71% of their depth). HSE06's gaps of GaN and AlN are 8% too narrow, and the other hybrids' 5 to 16% too wide. Oxides' gaps may be further off.", "relaxation_energies": "Missed. 20 were too large by 0.17 eV on average (53% of the measured mean), as an offset and not a factor, and the other hybrids' were larger still. In GaN about 0.07 eV of that comes from how the measured ones are defined. Changes within a host were good to 28%, and those over 0.1 eV had the right sign in 96% of pairs. Ten phonon energies were 37% too low, largely as they leave out the ions beyond the cell.", "light": "Missed. All 16 energies were too low, by 0.45 eV on average (17%; DD-r²SCAN's missed by 12% and HISS's by 11%) and by up to 1.3 in ZnO, though changes over 0.2 eV within a host all had the right sign. Ten widths in GaN were within 11% on average, but their order was unreliable.", "cross_sections": "Missed badly. 30 of 44 got a value. The 16 that release under three times their relaxation energy were off by a median factor of 10, and by up to 10⁵. The other 14 were off by a median factor of about 6,000, and by up to 10¹⁰ or more, nearly all too low, as were all 7 at attractive centres.", "barriers": "Missed. The cross-sections' own had a value for only 11, which missed by 0.02 eV on average, or as much as their size. Of the 16 classical barriers on the curves, 8 were under 0.1 eV, and the rest were 0.12 to 2.3 eV. So a high barrier or a small cross-section here doesn't show that the real capture is slow."}, "known_error": "A random sample, of 69 levels of 25 defects, was repeated in HSE06 in a cell about twice as large, at one k-point. In gaps over 2 eV the levels moved by 0.3% of the gap on average, the relaxation energies by 1.5% of their mean and the barriers by 5% of theirs. In narrower gaps those were 1.3%, 7% and 27%, the last mostly in a few cases. Cross-sections typically moved under twofold, but at worst by over 10⁵ (in Ge). By the later, fuller set of those repeats, about one in nine distances between the minima, and one in seven Huang–Rhys factors, moved by 10% or more. Searching 26 crossings in all coordinates changed their barriers by about 20% of their mean, and lowered 5 by over 0.1 eV. In a small cell, VASP's HSE06 repeated 172 sums of the two relaxation energies to 0.3% of their mean in the wider gaps, and to 0.5% in the narrower. In one more it ended in another electronic state, and was 55% higher. A barrier that rests on an extended curve is rough. Searching 61 defects again, with three times the random moves, found a lower state at 7 of their 183 stable charges (4%).", "definitions": "Q is the mass-weighted distance along the straight line from the higher charge's minimum (x = 0) to the lower's (x = 1). A charge's relaxation energy is its energy at the other's structure above its own minimum. Its phonon energy is from the cell's curvature along Q about that minimum, and its Huang–Rhys factor counts the phonons in its relaxation. A barrier on the curves is the least classical energy at which the two states meet, with the carrier at its band's edge. Tunnelling or a crossing off the line can make a real activation energy far lower, and a repulsive centre's field adds to it. Marcus's is (released − λ)²/4λ, for the mean relaxation energy λ, where the two are within twofold. A capture is inverted if it releases more than the final charge's relaxation energy. Light's energies are vertical ones, between the level and that band's edge. They're given where they lie in the gap and both charges keep the carrier on the defect, and don't show that it glows. A width is at half height, for a Gaussian. It takes one vibration along the line for all those in the cell, and so is narrower than they would give wherever soft and stiff ones both take part. A cross-section is for direct capture by many phonons alone, into one final structure, and is the coefficient over √(3kT/m), with the density-of-states mass. It leaves out capture through excited or hydrogen-like states, other vibrations, Auger capture and light, so a real one can be far larger. The carrier is taken to be in its band, though many oxides trap holes by themselves. A host's atom between the sites, with an empty site beside it, has sometimes just swung aside by about 1 Å, with its bonds whole. A small v is a vacancy.", "notes_with_values_in_HSE06_unless_they_name_another_method": ["Some of these results are doubtful; see the notes after them."], "band_gap_eV": {"HSE06": 9.44, "DD-r²SCAN": 12.76, "HISS": 10.6, "r²SCAN": 8.03}, "level_above_valence_band_eV": {"HSE06": 1.65, "DD-r²SCAN": 3.57, "HISS": 2.35, "r²SCAN": 0.53}, "distance_between_the_minima_u½Å": {"HSE06": 6.9, "DD-r²SCAN": 7.45, "HISS": 7.07, "r²SCAN": 6.93}, "longest_move_of_an_atom_Å": {"HSE06": 1.07, "DD-r²SCAN": 1.34, "HISS": 1.14, "r²SCAN": 1.17}, "part_of_each_relaxation_energy_from_ions_beyond_the_cell_eV": 0.56, "states": [{"charge": 0, "net_spin_μB": 0, "structure_in_HSE06": "One F lies between the sites, with 1 F at 1.41 Å and 1 Ca at 2.46 Å. One F lies between the sites, with 1 F at 1.41 Å. A 4-fold site of F is empty, 1.70 Å from the F and 1.39 Å from the F. A 4-fold site of F is empty, 1.23 Å from the F and 2.11 Å from the F. An 8-fold site of Ca is empty, 1.80 Å from the F and 1.16 Å from the F. Those two atoms are 1.41 Å apart.", "relaxation_is_a_rough_one_from_an_extended_curve_in": "r²SCAN", "relaxation_energy_eV": {"HSE06": 2.78, "DD-r²SCAN": 4.62, "HISS": 3.63, "r²SCAN": 1.46}, "phonon_energy_meV": {"HSE06": 30, "DD-r²SCAN": 23, "HISS": 27, "r²SCAN": 34}, "Huang_Rhys_factor": {"HSE06": 83.0, "DD-r²SCAN": 190.0, "HISS": 120.0, "r²SCAN": 36.0}}, {"charge": -1, "net_spin_μB": 1, "structure_in_HSE06": "An 8-fold site of Ca is empty.", "relaxation_energy_eV": {"HSE06": 5.38, "DD-r²SCAN": 6.35, "HISS": 6.02, "r²SCAN": 4.06}, "phonon_energy_meV": {"HSE06": 37, "DD-r²SCAN": 35, "HISS": 39, "r²SCAN": 30}, "Huang_Rhys_factor": {"HSE06": 140.0, "DD-r²SCAN": 180.0, "HISS": 150.0, "r²SCAN": 130.0}}], "electron_capture": {"reaction": "v_Ca(0) + e⁻ → v_Ca(-1)", "centre": "neutral", "energy_released_eV": {"HSE06": 7.79, "DD-r²SCAN": 9.19, "HISS": 8.24, "r²SCAN": 7.5}, "barrier_on_the_curves_eV": {"HSE06": "not found, as the level stops moving", "DD-r²SCAN": "not found, as the level stops moving", "HISS": "not found, as the level stops moving", "r²SCAN": "not found, as the level stops moving"}, "Marcus's_barrier_eV": {"HSE06": 0.84, "DD-r²SCAN": 0.63, "HISS": 0.61}, "emitted_light_eV": {"HSE06": 2.42, "DD-r²SCAN": 2.84, "HISS": 2.23, "r²SCAN": 3.44}, "no_cross_section": "No usable electron–phonon coupling was obtained."}, "hole_capture": {"reaction": "v_Ca(-1) + h⁺ → v_Ca(0)", "centre": "attractive", "energy_released_eV": {"HSE06": 1.65, "DD-r²SCAN": 3.57, "HISS": 2.35, "r²SCAN": 0.53}, "barrier_rests_on_an_extended_curve_in": "r²SCAN", "Marcus's_barrier_eV": {"HSE06": 0.36, "DD-r²SCAN": 0.17, "HISS": 0.32}, "absorbed_light_that_frees_the_carrier_eV": {"HSE06": 7.03, "DD-r²SCAN": 9.92, "HISS": 8.37, "r²SCAN": 4.59}, "no_cross_section": "No usable electron–phonon coupling was obtained."}, "agreement_between_methods": {"the_level_lies": {"in the gap's lower half": "HSE06, DD-r²SCAN, HISS and r²SCAN"}, "the_electron's_capture_is": {"inverted": "HSE06, DD-r²SCAN, HISS and r²SCAN"}, "the_hole's_capture_is": {"not inverted": "HSE06, DD-r²SCAN, HISS and r²SCAN"}, "range_of_λ_among_the_hybrids_as_percent_of_its_mean": 29}, "atoms_in_HSE06": {"orbital_that_takes_the_carrier": "By Löwdin's projections at x = 0.44 and one k-point, which can make like atoms differ, it has 49% on F2 (mostly p) and 44% on F1 (mostly p), and 0% on the half of the atoms that is furthest from the defect.", "bonds_and_near_distances_that_change_most_Å_from_0_to_-1": ["Ca5–F1 3.618 → 2.583", "F1–F10 2.867 → 3.818", "F2–Ca1 3.212 → 2.329", "Ca2–F2 3.547 → 2.672", "F1–F2 1.408 → 1.949", "F1–F12 4.238 → 4.741", "F1–Ca3 2.995 → 2.562", "F1–F11 3.304 → 2.893", "Ca4–F2 2.979 → 2.694"], "columns": "atom | place at x = 0, in Å from the defect's middle | move to x = 1, in Å | moments at x = 0 and 1, in μB | Bader charges likewise", "nearest_atoms": ["F1 | 0.63 -0.30 -0.06 | -0.23 -0.79 0.45 | 0.00 0.46 | -0.12 -0.47", "F2 | -0.57 0.42 0.09 | 0.94 0.44 0.27 | 0.00 0.51 | 0.03 -0.43", "F3 | -2.38 1.46 0.56 | -0.07 0.00 0.02 | 0.00 0.00 | -0.79 -0.84", "F4 | 0.44 3.73 0.45 | 0.00 0.06 -0.01 | 0.00 0.01 | -0.86 -0.86", "F5 | 0.44 -3.84 0.45 | -0.01 -0.09 -0.01 | 0.00 0.01 | -0.86 -0.86", "Ca1 | 1.98 -0.03 1.98 | -0.10 -0.01 -0.10 | 0.00 0.00 | 1.69 1.70", "F6 | 0.46 -1.42 2.91 | 0.00 0.01 0.20 | 0.00 0.00 | -0.86 -0.86", "F7 | 0.45 1.33 2.92 | -0.01 0.00 0.16 | 0.00 0.00 | -0.86 -0.86", "Ca2 | 1.86 2.75 -1.04 | -0.05 -0.10 0.03 | 0.00 0.00 | 1.70 1.71", "Ca3 | 1.85 -2.85 -1.05 | -0.06 0.12 0.06 | 0.00 0.00 | 1.70 1.71", "Ca4 | -1.07 2.76 1.87 | 0.04 -0.11 -0.06 | 0.00 0.00 | 1.70 1.71", "Ca5 | -1.05 -2.86 1.86 | 0.05 0.12 -0.06 | 0.00 0.00 | 1.70 1.71", "F8 | 2.96 -1.41 0.46 | 0.17 0.01 -0.01 | 0.00 0.00 | -0.85 -0.86", "F9 | 2.96 1.36 0.48 | 0.14 -0.02 -0.03 | 0.00 0.00 | -0.86 -0.86", "F10 | 0.57 1.45 -2.33 | 0.01 0.01 -0.11 | 0.00 0.00 | -0.84 -0.84", "F11 | -2.35 -1.57 0.58 | -0.10 0.01 0.01 | 0.00 0.00 | -0.84 -0.84", "F12 | -2.42 1.45 -2.42 | -0.01 0.01 -0.01 | 0.00 0.00 | -0.84 -0.84"]}, "curves_in_HSE06": {"columns": "x | Q in u½Å | the cell's energy in eV above its own minimum, of v_Ca(0) | of v_Ca(-1). Brackets mark a point that the curve leaves out, as one charge's electrons are changing their state there or before it, and a dash one that wasn't obtained.", "points": ["-0.58 | -3.98 | 2.537 | (4.605)", "-0.42 | -2.89 | 1.378 | (4.026)", "-0.28 | -1.96 | 0.609 | (3.957)", "-0.20 | -1.37 | 0.283 | (4.123)", "0.00 | 0.00 | 0.000 | 4.814", "0.11 | 0.77 | 0.051 | 4.988", "0.22 | 1.53 | 0.154 | 4.736", "0.33 | 2.30 | 0.286 | 4.030", "0.44 | 3.07 | 0.489 | 3.021", "0.56 | 3.84 | 0.822 | 1.959", "0.67 | 4.60 | 1.261 | 1.063", "0.78 | 5.37 | 1.670 | 0.440", "0.89 | 6.14 | 1.986 | 0.101", "1.00 | 6.90 | 2.221 | 0.000", "1.13 | 7.79 | (2.393) | 0.110", "1.31 | 9.02 | (2.573) | 0.550", "1.51 | 10.44 | – | 1.342", "1.75 | 12.07 | – | 2.871"]}, "host_crystal": {"primitive_cell_Å": ["2.7193 -2.7193 0.0000", "-2.7193 0.0000 -2.7193", "2.7193 2.7193 0.0000"], "supercell_matrix": [[-4, -3, -1], [-2, 2, 1], [-2, -3, -4]], "nearest_image_Å": 12.8, "means_over_directions_in_r²SCAN": {"optical_permittivity": 2.19, "static_permittivity": 7.24, "mean_longitudinal_optical_phonon_meV": 59}, "masses_of_one_band_and_valley_in_HSE06": {"electron": {"density_of_states": 0.55, "harmonic_mean": 0.55}, "hole": {"density_of_states": 3.4, "harmonic_mean": 1.9}}}, "notes_on_the_results": {"notes_with_values_in_HSE06_unless_they_name_another_method": ["At the other charge's structure v_Ca(0) has a lower electronic state than the one whose values are given: by 1.08 eV in HSE06 (net spin 2 μB), 2.04 eV in DD-r²SCAN (net spin 2 μB) and 1.25 eV in HISS (net spin 2 μB).", "In HSE06, DD-r²SCAN, HISS and r²SCAN the level stops moving along the line before it reaches the conduction band. An excited state, which an extended curve may follow, or other motions could still take it there, so this doesn't show that electrons are captured slowly.", "In HSE06 a curve has a hump between the minima, so the straight line is a poor path, and its barriers, phonon energies and cross-sections may be far off.", "In DD-r²SCAN and HISS an atom ended over 0.25 Å from its start, so the values are for another structure than HSE06's.", "In DD-r²SCAN, HISS and r²SCAN an atom moves by over 0.6 Å, so one straight vibration describes the change only roughly."]}, "run_times": ["HSE06 relaxation and search for lower electronic states in our DFT code, 3 runs (119 atoms): 19 to 26 s each on one H100.", "HSE06 in our DFT code: both charges' relaxations, the points of both curves, and the searches for lower electronic states (119 atoms): 181 s on one H100.", "HSE06 relaxation of the perfect supercell, and band edges in the primitive cell, in our DFT code (120 atoms): 10 s on one H100.", "DD-r²SCAN in our DFT code: both charges' relaxations, the points of both curves, and the searches for lower electronic states (119 atoms): 432 s on one H100.", "DD-r²SCAN relaxation of the perfect supercell, and band edges in the primitive cell, in our DFT code (120 atoms): 18 s on one H100.", "HISS in our DFT code: both charges' relaxations, the points of both curves, and the searches for lower electronic states (119 atoms): 287 s on one H100.", "HISS relaxation of the perfect supercell, and band edges in the primitive cell, in our DFT code (120 atoms): 21 s on one H100.", "r²SCAN in our DFT code: both charges' relaxations, the points of both curves, and the searches for lower electronic states (119 atoms): 1,100 s on 32 vCPUs (Intel Xeon).", "r²SCAN relaxation of the perfect supercell, and band edges in the primitive cell, in our DFT code (120 atoms): 43 s on 32 vCPUs (Intel Xeon)."]}